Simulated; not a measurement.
{"title": "On MgF₂(110), one Mg atom takes 2 PEt₃", "sort": "ligand addition", "process": "A model of a step in thermal atomic layer etching. Materials and reagents are varied systematically, so this pair needn't be a known or workable etch.", "surface": "MgF₂(110). The reacting atom is one of the top Mg atoms, chosen for its low coordination. It starts with 5 F as neighbours, of which no F is terminal.", "notation": "Each energy is that of its equation's right side less the left, so it's negative where energy is released. What isn't in square brackets is a gas. PEt₃ is triethylphosphine.", "series": [{"series": "On fluorides and fluorinated surfaces, a metal atom takes 2 PEt₃", "what_changes": "the surface", "here": "MgF₂(110)"}, {"series": "On MgF₂(110), one Mg atom takes 2 of a neutral base", "what_changes": "the ligand", "here": "PEt₃"}, {"series": "On MgF₂(110), one Mg atom takes one PEt₃ after another", "what_changes": "their number", "here": 2}], "method": {"slab": "The slab was cut from the crystal, at r²SCAN+rVV10's lattice, as a stoichiometric and nonpolar one whose ending the learned potential PET-MAD chose. Both its sides were relaxed in r²SCAN+rVV10 before its lowest atoms were held. For this record DFT relaxed all but the 40 held atoms of the slab's 144 (Mg₄₈F₉₆), in a periodic cell of 13.02 by 13.78 Å at 62° (1.58 nm²) that is 30 Å high.", "dft": "Plane-wave PAW DFT in our DFT code, with a cutoff of 570 eV (around which the plane waves fade out), the Γ point alone, Gaussian smearing of 0.02 eV and a dipole correction. Each gas is one molecule in a box, at the same cutoff. Structures were converged on r²SCAN+rVV10's own forces, to 0.03 eV/Å unless a doubt says otherwise, by our optimiser, in which a learned potential only chooses the next point. Each energy is then a single point with a search for lower electronic states, magnetic ones included. The values in HSE06-D3(BJ), rev-vdW-DF2, RPBE and ωB97M-V are such single points on r²SCAN+rVV10's structures, and not those methods' own minima or saddles. RPBE has no dispersion term, so can put a state that dispersion binds, as it does a large adsorbed molecule, far too high.", "search": "Each changed surface was searched with the potential PET-MAD-S 1.6, learned from r²SCAN without spin, with D3(BJ) added, in 144 to 528 relaxations from random starts, short hot dynamics, ligands placed anew and hops of anions. Only forms in which every ligand is whole and bonded to the reacting atom, and no other metal atom has moved by over 1.6 Å, were counted. Those counts include a deeper search, from new starts and with more moves of anions, for the surface without its Mg atom and 2 F. The vacancy was also searched without the limit on moves. Molecules' shapes and spins were searched with the learned potential OrbMol-v2. DFT relaxed the lowest one or few of each, and its own lowest is given. A lower form may exist.", "crystal": "The bulk crystal is MgF₂ in the space group P4_2/mnm, relaxed in r²SCAN+rVV10, with a 5×5×7 mesh of k-points."}, "known_errors": ["This sort of step hasn't been checked against measurements on surfaces.", "A search with twice the effort and another seed led DFT to a form of one of the changed surfaces over 0.1 eV lower in 11 of 46 repeated cases (by up to 1.33 eV). Those repeats were made without any deeper search. On halides, slabs with 1.5 to 2.1 times the atoms changed 12 cases' energies by 0.076 eV on average (2.1% of their mean size), and by at most 0.22. VASP, on the same structures and where it found the same total moments, changed 26 cases' energies by 0.035 eV on average (1.3% of their mean size), and by at most 0.18. A finer k-mesh changed 24 cases' energies by 0.007 eV on average (0.2% of their mean size), and by at most 0.08.", "With two or more ligands on the atom, one search alone can miss a far lower form. ", "Molecules and crystals passed our check of the changes between like cases, against measured or tabulated enthalpies, which include the vibrations that these energies lack. r²SCAN+rVV10's mean errors, with their shares of the enthalpies' mean size, were 0.17 eV (5%) for 19 sublimations of halides, 0.10 eV (9%) for 13 gaseous dimers and adducts, 0.31 eV (33%) for 9 gas reactions that each exchange two to four F for Cl (half of it from InF₃ alone) and 0.33 eV (35%) for 4 reactions that form gaseous acetylacetonates. In the first two groups its values mostly lie above the enthalpies. On r²SCAN+rVV10's structures the four shares were 4, 8, 50 and 52% in HSE06-D3(BJ); 11, 10, 39 and 46% in rev-vdW-DF2; 43, 42, 41 and 53% in RPBE; 4, 5, 35 and 24% in ωB97M-V.", "Energies are electronic ones, extrapolated to no smearing, with no zero-point, thermal or entropy terms and no spin–orbit coupling. They hold for this slab and coverage, and the slab's size wasn't varied for this case.", "These are differences between minima. No barrier was calculated, nor any decomposition of the ligands, and each gas is the one written molecule, though some would condense or form larger ones."], "values": [{"quantity": "energy for the atom to leave as its plain halide", "definition": "[the starting surface] → [the surface without its Mg atom and 2 F] + MgF₂", "eV": {"r²SCAN+rVV10": 6.21, "HSE06-D3(BJ)": 5.95, "rev-vdW-DF2": 5.42, "RPBE": 4.37, "ωB97M-V": 5.95}, "agreement": "The 4 methods with dispersion agree on the sign, and span 0.79 eV, or 13% of r²SCAN+rVV10's value. RPBE, without dispersion, has the same sign as r²SCAN+rVV10."}, {"quantity": "energy of the whole removal from this site", "definition": "[the starting surface] + 2 PEt₃ → [the surface without its Mg atom and 2 F] + MgF₂(PEt₃)₂", "eV": {"r²SCAN+rVV10": 4.01, "HSE06-D3(BJ)": 3.7, "rev-vdW-DF2": 3.47, "RPBE": 2.99, "ωB97M-V": 3.91}, "agreement": "The 4 methods with dispersion agree on the sign, and span 0.54 eV, or 13% of r²SCAN+rVV10's value. RPBE, without dispersion, has the same sign as r²SCAN+rVV10."}, {"quantity": "energy of the vacancy's healing", "definition": "[the surface without its Mg atom and 2 F] → [the surface without its Mg atom and 2 F, with its other metal atoms free to change sites]", "eV": {"HSE06-D3(BJ)": -0.99, "rev-vdW-DF2": -1.0, "RPBE": -0.99, "ωB97M-V": -1.03}}, {"quantity": "energy of the whole removal from the bulk crystal", "definition": "[one Mg atom's share of the bulk crystal] + 2 PEt₃ → MgF₂(PEt₃)₂", "eV": {"r²SCAN+rVV10": 2.17, "HSE06-D3(BJ)": 1.98, "rev-vdW-DF2": 1.87, "RPBE": 1.66, "ωB97M-V": 2.14}, "agreement": "The 4 methods with dispersion agree on the sign, and span 0.30 eV, or 14% of r²SCAN+rVV10's value. RPBE, without dispersion, has the same sign as r²SCAN+rVV10."}], "notes": ["In 144 relaxations, from the site as it was prepared, the potential found no minimum for the Mg atom with 2 PEt₃ on it, or for a state on the way to it. Most often a ligand was no longer bonded to the reacting atom. So the values that need it aren't given.", "The energies of leaving and removal are to the vacancy at the atom's own site. Adding the energy of healing gives them once its neighbours have moved."], "states": {"about": "All of these are r²SCAN+rVV10's, unless a key names another method. An atom's number is its place in the cell, and a bonded neighbour is any atom within about 1.3 times the sum of the covalent radii. A slab's gap and edges are those of the whole thin slab at its k-points, surface states and underside included, so they aren't the material's own. Where a molecule has no bound empty level, its LUMO is a state of its box. The dipole is the whole cell's, and is positive where its positive end is on top. Numbers differ from state to state. Positions are those of the reacting atom, its ligands and their bonded neighbours, or of the atoms around a vacancy, with the vacuum along +z.", "each": [{"state": "the starting surface", "formula": "Mg₄₈F₉₆", "bonded_neighbours_Å": {"Mg47": "F111 1.91, F96 1.96, F128 1.96, F121 1.96, F118 1.96"}, "bonds_that_tie_it_to_the_surface_Å": {"Mg47": [1.91, 1.96, 1.96, 1.96, 1.96]}, "bader_charges_e": {"Mg47": 1.8}, "gap_eV": {"r²SCAN+rVV10": 6.8, "HSE06-D3(BJ)": 8.13}, "band_edges_from_the_vacuum_eV": {"r²SCAN+rVV10": {"highest_filled": -9.19, "lowest_empty": -2.39}, "HSE06-D3(BJ)": {"highest_filled": -10.33, "lowest_empty": -2.2}}, "dipole_e_Å": 0.01, "positions_Å": "Mg47 3.25 3.04 13.72; F96 2.03 4.55 13.90; F111 3.25 3.04 11.81; F118 4.48 1.52 13.90; F121 4.49 4.55 13.90; F128 2.03 1.52 13.91"}, {"state": "the surface with 1 PEt₃ on its Mg atom", "formula": "Mg₄₈PC₆H₁₅F₉₆", "other_starts_relaxed_by_dft_lie_higher_by_eV": [0.07, 0.07], "bonded_neighbours_Å": {"Mg47": "F118 2.00, F121 2.00, F111 2.00, F96 2.00, F128 2.00, P145 2.66"}, "bonds_that_tie_it_to_the_surface_Å": {"Mg47": [2.0, 2.0, 2.0, 2.0, 2.0]}, "ligands'_bonds_to_metal_atoms_Å": ["PEt₃: P145–Mg47 2.66"], "rise_from_its_starting_place_Å": 0.14, "bader_charges_e": {"Mg47": 1.77, "P145": 1.47, "sum over the ligands": 0.08}, "gap_eV": {"r²SCAN+rVV10": 4.8, "HSE06-D3(BJ)": 5.52}, "dipole_e_Å": 0.76}, {"state": "PEt₃", "formula": "PC₆H₁₅", "other_starts_relaxed_by_dft_lie_higher_by_eV": [0.1], "bader_charges_e": {"P1": 1.51}}, {"state": "the surface without its Mg atom and 2 F", "formula": "Mg₄₇F₉₄", "other_starts_relaxed_by_dft_lie_higher_by_eV": [0.09, 0.3], "bonded_neighbours_Å": {"F109": "Mg31 1.88, Mg29 1.89", "F94": "Mg47 1.87, Mg22 1.88", "F116": "Mg46 1.85, Mg34 1.88", "F125": "Mg20 1.86, Mg46 1.88", "Mg47": "F94 1.87, F131 1.89, F112 1.94, F97 2.03, F121 2.07", "Mg36": "F130 1.87, F131 1.88, F117 1.92, F119 2.04, F118 2.06", "Mg22": "F94 1.88, F127 1.89, F96 1.94, F126 1.98, F95 2.09", "Mg20": "F125 1.86, F133 1.90, F124 1.94, F126 1.99, F93 2.02"}, "gap_eV": {"r²SCAN+rVV10": 6.23, "HSE06-D3(BJ)": 7.53}, "dipole_e_Å": 0.28, "positions_Å": "Mg20 -0.02 1.34 13.72; Mg22 0.05 4.73 13.71; Mg36 6.48 4.38 13.76; Mg47 3.29 5.99 13.79; F94 1.91 4.73 13.98; F109 3.29 3.06 11.81; F116 4.62 1.34 13.96; F125 1.82 1.34 13.99"}, {"state": "MgF₂(PEt₃)₂", "formula": "MgP₂C₁₂H₃₀F₂", "other_starts_relaxed_by_dft_lie_higher_by_eV": [0.0], "bonded_neighbours_Å": {"Mg1": "F2 1.80, F3 1.80, P26 2.62, P4 2.65"}, "bader_charges_e": {"Mg1": 1.72, "F2": -0.9, "F3": -0.9, "P4": 1.48, "P26": 1.5}, "homo_lumo_gap_eV": {"r²SCAN+rVV10": 5.38, "HSE06-D3(BJ)": 5.8}, "positions_Å": "Mg1 11.77 9.48 7.17; F2 11.99 11.13 6.48; F3 11.75 7.75 6.68; P4 13.74 9.49 8.95; C5 13.48 10.07 10.68; C6 14.72 10.24 11.55; C7 14.55 7.86 9.16; C8 14.82 7.18 7.82; C9 15.08 10.58 8.32; C10 14.63 12.04 8.24; H11 12.93 11.02 10.62; H12 12.79 9.35 11.14; H13 15.39 10.99 11.14; H14 14.44 10.56 12.56; H15 15.28 9.30 11.64; H16 15.47 7.97 9.74; H17 13.86 7.25 9.75; H18 15.25 6.19 7.97; H19 15.53 7.76 7.22; H20 13.89 7.08 7.24; H21 15.98 10.45 8.94; H22 15.32 10.21 7.32; H23 14.42 12.44 9.23; H24 15.42 12.65 7.80; H25 13.74 12.12 7.63; P26 9.56 9.71 8.56; C27 8.13 10.43 7.66; C28 6.86 10.67 8.48; C29 8.95 8.13 9.25; C30 10.10 7.29 9.80; C31 9.76 10.79 10.04; C32 10.22 12.19 9.65; H33 8.48 11.35 7.21; H34 7.93 9.74 6.83; H35 7.03 11.39 9.28; H36 6.07 11.06 7.84; H37 6.49 9.75 8.93; H38 8.19 8.31 10.01; H39 8.47 7.60 8.42; H40 9.73 6.34 10.20; H41 10.62 7.80 10.62; H42 10.82 7.07 9.01; H43 8.83 10.81 10.61; H44 10.50 10.30 10.67; H45 9.44 12.73 9.11; H46 10.46 12.78 10.54; H47 11.10 12.16 9.00"}, {"state": "MgF₂", "formula": "MgF₂", "bonded_neighbours_Å": {"Mg1": "F3 1.74, F2 1.74"}, "bader_charges_e": {"Mg1": 1.78, "F3": -0.89}}, {"state": "the surface without its Mg atom and 2 F, with its other metal atoms free to change sites", "formula": "Mg₄₇F₉₄", "bonded_neighbours_Å": {"Mg22": "F95 1.91, F110 1.92, F120 1.97, F117 1.98, F127 1.99", "F110": "Mg22 1.92, Mg29 1.98, Mg31 1.99", "F117": "Mg46 1.95, Mg22 1.98, Mg34 2.05", "F95": "Mg22 1.91, Mg47 1.91", "F127": "Mg46 1.99, Mg22 1.99, Mg20 2.01", "F120": "Mg22 1.97, Mg47 1.97, Mg36 1.98", "Mg20": "F94 1.87, F133 1.90, F126 1.96, F93 2.01, F127 2.01", "Mg24": "F97 1.87, F128 1.90, F100 1.96, F99 2.01, F98 2.01"}, "gap_eV": {"r²SCAN+rVV10": 6.66, "HSE06-D3(BJ)": 7.96}, "dipole_e_Å": 0.46}]}, "run_times": ["r²SCAN+rVV10 relaxation in our DFT code, with the learned potential PET-MAD choosing the steps, 8 runs (141 to 166 atoms): 34 to 444 s each on 16 vCPUs (AMD EPYC, Intel Xeon).", "r²SCAN+rVV10 single point in our DFT code, with a search for lower electronic states, 8 runs (141 to 166 atoms): 56 to 194 s each on 16 vCPUs (AMD EPYC, Intel Xeon).", "search for low forms with the learned potential PET-MAD and D3(BJ), 6 runs (141 to 166 atoms): 1,875 to 3,923 s each on 16 vCPUs (AMD EPYC, Intel Xeon).", "search for low forms with the learned potential PET-MAD and D3(BJ) (144 atoms): 3,133 s on 32 vCPUs (AMD EPYC).", "rev-vdW-DF2 single point in our DFT code, with a search for lower electronic states, 4 runs (141 to 166 atoms): 37 to 190 s each on 16 vCPUs (AMD EPYC, Intel Xeon).", "RPBE single point in our DFT code, with a search for lower electronic states, 4 runs (141 to 166 atoms): 31 to 69 s each on 16 vCPUs (AMD EPYC, Intel Xeon 6975P-C).", "HSE06-D3(BJ) single point in our DFT code, with a search for lower electronic states (144 atoms): 17 s on one H100.", "ωB97M-V single point in our DFT code, with a search for lower electronic states, 3 runs (141 to 144 atoms): 32 to 34 s each on one H200.", "HSE06-D3(BJ) single point in our DFT code, with a search for lower electronic states (166 atoms): 712 s on 16 vCPUs (Intel Xeon).", "ωB97M-V single point in our DFT code, with a search for lower electronic states (166 atoms): 1,785 s on 16 vCPUs (Intel Xeon).", "search for a molecule's low forms with the learned potential OrbMol-v2, 3 runs (3 to 47 atoms): 19 to 260 s each on 8 vCPUs (AMD EPYC, Intel Xeon).", "r²SCAN+rVV10 relaxation of a molecule in our DFT code, with the learned potential OrbMol-v2 choosing the steps, 5 runs (3 to 47 atoms): 17 to 213 s each on 16 vCPUs (AMD EPYC).", "r²SCAN+rVV10 single point of a molecule in our DFT code, with a search for lower electronic states, 3 runs (3 to 22 atoms): 31 to 63 s each on 8 vCPUs (AMD EPYC).", "rev-vdW-DF2 single point of a molecule in our DFT code, with a search for lower electronic states, 2 runs (3 to 22 atoms): 17 to 40 s each on 8 vCPUs (AMD EPYC).", "RPBE single point of a molecule in our DFT code, with a search for lower electronic states, 2 runs (3 to 22 atoms): 12 to 18 s each on 8 vCPUs (AMD EPYC).", "HSE06-D3(BJ) single point of a molecule in our DFT code, with a search for lower electronic states (22 atoms): 15 s on one H200.", "ωB97M-V single point of a molecule in our DFT code, with a search for lower electronic states (22 atoms): 21 s on one H200.", "HSE06-D3(BJ) single point in our DFT code, with a search for lower electronic states, 2 runs (141 atoms): 14 to 17 s each on one H200.", "r²SCAN+rVV10 single point of a molecule in our DFT code, with a search for lower electronic states, 2 runs (47 atoms): 71 to 211 s each on 16 vCPUs (AMD EPYC, Intel Xeon).", "rev-vdW-DF2 single point of a molecule in our DFT code, with a search for lower electronic states (47 atoms): 42 s on 16 vCPUs (AMD EPYC).", "RPBE single point of a molecule in our DFT code, with a search for lower electronic states (47 atoms): 26 s on 16 vCPUs (AMD EPYC).", "HSE06-D3(BJ) single point of a molecule in our DFT code, with a search for lower electronic states (47 atoms): 157 s on 16 vCPUs (AMD EPYC).", "a run of our DFT code that needed more memory (47 atoms): 148 s on 16 vCPUs (AMD EPYC).", "ωB97M-V single point of a molecule in our DFT code, with a search for lower electronic states (47 atoms): 30 s on one H100.", "HSE06-D3(BJ) single point of a molecule in our DFT code, with a search for lower electronic states (3 atoms): 21 s on 8 vCPUs (AMD EPYC).", "ωB97M-V single point of a molecule in our DFT code, with a search for lower electronic states (3 atoms): 62 s on 8 vCPUs (AMD EPYC).", "r²SCAN+rVV10 single point of the bulk crystal in our DFT code, with a search for lower electronic states (6 atoms): 4 s on 16 vCPUs (AMD EPYC).", "rev-vdW-DF2 single point of the bulk crystal in our DFT code, with a search for lower electronic states (6 atoms): 4 s on 16 vCPUs (AMD EPYC).", "RPBE single point of the bulk crystal in our DFT code, with a search for lower electronic states (6 atoms): 3 s on 16 vCPUs (AMD EPYC).", "HSE06-D3(BJ) single point of the bulk crystal in our DFT code, with a search for lower electronic states (6 atoms): 53 s on 16 vCPUs (AMD EPYC).", "ωB97M-V single point of the bulk crystal in our DFT code, with a search for lower electronic states (6 atoms): 18 s on one H200."]}